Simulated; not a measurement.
{"material": "amorphous Al₅₅Si₄₅ oxide", "family": "silicate glasses and oxynitrides", "design": {"base": "Al", "second": "Si", "second_percent": 45, "third": null, "third_percent": 0, "fourth": null, "fourth_percent": 0, "nitrogen": 0}, "nominal_atomic_percent": {"Al": 20.18, "O": 63.3, "Si": 16.51}, "method": "One cell of this glass, which learned potentials quenched from the melt and DFT then relaxed. One cell's values scatter about the glass's. Springs kept the hot anions from pairing. So fast a quench leaves more disorder than a real glass has, and the composition may really crystallise or unmix. VASP then calculated the cells in r²SCAN+rVV10 at one k-point, without spin. A cell counts as relaxed if no force is over 0.15 eV/Å. A learned potential proposes how the ions follow a strain or a field, and directions in which it slides are pinned. That can leave one cell's modulus a fifth too high. The moduli are Voigt's averages, an upper bound. Neighbours are counted within 1.32 times the cation's usual distance to its three nearest anions, and their means are over the cations. The mean bond length averages each kind of bond's median. The formation energy is from the elements' crystals and molecules, whose runs had their own cutoff and k-meshes, with no correction. The electrons' responses are plain r²SCAN's. The spectrum is of independent electrons on a finer mesh, with the empty bands raised by HSE06's shift. Tauc's line is fitted where α is 30,000 to 200,000 per cm, and no gap is given where it ends well below the cells' lowest transitions. The index is at 633 nm, from ε∞ in a finite field, with that spectrum's dispersion.", "check_against_measurements": {"summary": "Against measurements on dense films and bulk glasses of oxides and oxynitrides, this method's mean error, and its root-mean-square error in a change, were: density 1% low and 5% (45 cases); Young's modulus 18% low and 21% (29 cases); index 1% high and 3% (34 cases); dielectric constant κ 3% low and 37% (76 cases); Tauc gap 13% low and 23% (31 cases, and 1 with no value). Over amorphous materials of all sorts, they were 1% high and 2% for 50 bond lengths, and 1% high and 13% for 53 coordination numbers. No formation energy or thermal conductivity was compared.", "properties": {"density": {"bar": "met", "least_change_taken_as_resolved": "12%"}, "Young's modulus": {"bar": "missed, with an error in a change of 21% (23% among films), against a bar of 11% and 64% for predicting no change", "least_change_taken_as_resolved": "26%"}, "refractive index": {"bar": "missed, with an error in a change of 4.1% among films, against a bar of 3.5% and 19% for predicting no change", "least_change_taken_as_resolved": "7%"}, "dielectric constant κ": {"bar": "missed, with an error in a change of 37% (45% among films), against a bar of 15% and 90% for predicting no change", "least_change_taken_as_resolved": "45%"}, "Tauc gap": {"bar": "missed, with an error in a change of 23%, against a bar of 9% and 39% for predicting no change", "least_change_taken_as_resolved": "26%"}, "mean bond length": {"bar": "missed, with an error in a change of 2.7% among films, against a bar of 2% and 22% for predicting no change", "least_change_taken_as_resolved": "4%"}, "mean coordination number": {"bar": "missed, with an error in a change of 13% (15% among films), against a bar of 10% and 69% for predicting no change", "least_change_taken_as_resolved": "17%"}}}, "atoms_in_the_cell": {"Al": 20, "O": 62, "Si": 16}, "density_g_per_cm3": 2.681, "youngs_modulus_gpa": 87.665, "mean_coordination": 4.111, "mean_bond_length_angstrom": 1.714, "formation_energy_ev_per_atom": -3.063, "static_dielectric_constant": 5.97, "refractive_index": 1.575, "tauc_gap_ev": 6.245, "bulk_modulus_gpa": 47.198, "shear_modulus_gpa": 36.821, "electronic_dielectric_constant": 2.449, "hse06_gap_between_levels_at_gamma_ev": 5.824, "failures": [], "structure_from_the_learned_potential": {"cubic_cell_side_angstrom": 10.74, "positions_angstrom": {"Al": [[8.216, 9.183, 9.539], [5.622, 9.026, 3.452], [9.962, 1.886, 1.161], [3.225, 8.39, 7.13], [6.474, 8.805, 0.888], [8.193, 8.148, 4.774], [2.779, 3.727, 4.121], [7.384, 2.924, 2.186], [3.425, 4.25, 7.324], [6.491, 0.812, 8.384], [9.288, 9.673, 1.888], [3.216, 8.849, 1.468], [2.009, 1.849, 7.934], [0.231, 3.848, 3.542], [5.489, 3.996, 5.606], [6.962, 5.8, 2.047], [8.844, 0.491, 4.005], [4.083, 1.926, 9.653], [8.976, 10.359, 6.838], [6.008, 0.844, 2.798]], "O": [[5.727, 4.792, 1.332], [8.471, 5.515, 1.18], [3.655, 3.738, 2.693], [5.465, 0.929, 9.741], [8.117, 9.528, 0.564], [0.236, 6.007, 0.703], [2.431, 5.639, 7.532], [5.666, 2.326, 1.946], [10.607, 10.366, 7.591], [1.182, 9.538, 9.733], [9.77, 0.575, 2.365], [7.572, 1.502, 3.256], [0.396, 1.111, 0.157], [7.469, 4.218, 5.977], [6.471, 6.863, 7.059], [8.336, 6.426, 4.531], [5.608, 0.261, 6.972], [3.588, 2.697, 8.096], [1.786, 10.62, 4.031], [5.883, 10.056, 1.977], [1.562, 5.047, 3.956], [3.13, 9.64, 5.952], [4.02, 8.621, 8.628], [6.563, 8.454, 9.797], [4.067, 7.244, 6.128], [5.168, 4.646, 7.347], [9.44, 3.504, 7.592], [10.697, 5.692, 8.342], [3.809, 9.009, 3.259], [8.923, 8.79, 6.147], [1.883, 7.894, 4.475], [4.608, 8.307, 0.458], [5.601, 5.584, 4.801], [10.505, 3.643, 1.86], [5.607, 10.717, 4.299], [7.428, 4.913, 8.545], [1.336, 7.987, 7.688], [8.395, 2.553, 0.883], [8.477, 9.431, 3.499], [2.126, 7.535, 1.617], [10.25, 0.816, 5.023], [7.852, 0.517, 5.633], [3.941, 3.157, 0.115], [9.978, 3.999, 10.139], [5.785, 2.328, 5.189], [7.955, 10.492, 8.389], [1.362, 2.532, 4.032], [10.511, 8.631, 1.369], [7.411, 4.387, 3.262], [7.068, 2.372, 7.845], [10.73, 6.79, 3.152], [3.62, 3.858, 5.596], [6.527, 7.553, 2.194], [0.411, 6.32, 5.859], [9.651, 4.069, 4.57], [9.663, 8.374, 9.053], [1.092, 3.245, 8.356], [2.518, 0.963, 9.421], [2.602, 10.392, 0.984], [5.209, 6.333, 9.359], [6.298, 8.158, 4.838], [1.783, 1.374, 6.311]], "Si": [[0.242, 9.105, 8.505], [0.55, 7.285, 1.648], [2.659, 9.323, 4.468], [5.557, 6.929, 5.688], [0.998, 6.57, 4.383], [7.862, 3.682, 7.544], [8.257, 4.841, 4.627], [6.097, 5.726, 8.154], [1.089, 1.079, 4.918], [9.86, 4.837, 0.773], [4.657, 3.59, 1.462], [4.994, 7.925, 9.646], [10.529, 4.096, 8.631], [1.621, 0.133, 10.548], [6.195, 0.826, 5.62], [1.02, 6.36, 7.361]]}}, "structure_relaxed_by_dft": {"cubic_cell_side_angstrom": 10.705, "positions_angstrom": {"Al": [[8.193, 9.154, 9.509], [5.62, 8.989, 3.435], [9.914, 1.876, 1.137], [3.204, 8.357, 7.097], [6.45, 8.797, 0.881], [8.182, 8.127, 4.778], [2.765, 3.729, 4.114], [7.353, 2.921, 2.166], [3.396, 4.233, 7.327], [6.468, 0.8, 8.379], [9.264, 9.645, 1.886], [3.211, 8.814, 1.477], [2.022, 1.825, 7.897], [0.225, 3.824, 3.526], [5.453, 3.981, 5.598], [6.943, 5.795, 2.029], [8.811, 0.499, 3.999], [4.072, 1.908, 9.629], [8.962, 10.35, 6.827], [5.975, 0.856, 2.802]], "O": [[5.705, 4.796, 1.319], [8.438, 5.501, 1.143], [3.632, 3.757, 2.683], [5.445, 0.9, 9.74], [8.098, 9.5, 0.563], [0.242, 5.979, 0.679], [2.436, 5.651, 7.525], [5.634, 2.339, 1.951], [10.588, 10.368, 7.593], [1.203, 9.476, 9.709], [9.739, 0.583, 2.362], [7.544, 1.513, 3.251], [0.376, 1.086, 0.138], [7.434, 4.195, 5.96], [6.446, 6.846, 7.043], [8.323, 6.407, 4.543], [5.587, 0.239, 6.973], [3.603, 2.668, 8.071], [1.783, 10.586, 3.988], [5.864, 10.039, 1.972], [1.543, 5.032, 3.936], [3.111, 9.618, 5.934], [3.99, 8.587, 8.596], [6.542, 8.438, 9.754], [4.046, 7.228, 6.078], [5.145, 4.632, 7.333], [9.416, 3.467, 7.554], [10.65, 5.672, 8.316], [3.805, 8.962, 3.252], [8.916, 8.776, 6.145], [1.849, 7.879, 4.454], [4.596, 8.29, 0.461], [5.587, 5.558, 4.778], [10.451, 3.62, 1.849], [5.591, 10.668, 4.295], [7.417, 4.894, 8.527], [1.322, 7.973, 7.641], [8.344, 2.527, 0.851], [8.458, 9.402, 3.496], [2.133, 7.49, 1.611], [10.217, 0.817, 5.013], [7.826, 0.525, 5.626], [3.915, 3.153, 0.107], [9.972, 3.948, 10.097], [5.739, 2.316, 5.176], [7.946, 10.477, 8.377], [1.364, 2.523, 4.013], [10.491, 8.613, 1.354], [7.396, 4.383, 3.236], [7.029, 2.359, 7.83], [10.671, 6.763, 3.125], [3.589, 3.856, 5.596], [6.512, 7.541, 2.189], [0.396, 6.288, 5.839], [9.614, 4.031, 4.558], [9.633, 8.336, 9.019], [1.128, 3.254, 8.283], [2.509, 0.953, 9.394], [2.597, 10.361, 1.0], [5.196, 6.309, 9.35], [6.297, 8.13, 4.825], [1.804, 1.357, 6.276]], "Si": [[0.248, 9.076, 8.478], [0.553, 7.255, 1.629], [2.652, 9.291, 4.449], [5.542, 6.906, 5.663], [0.974, 6.549, 4.36], [7.837, 3.661, 7.521], [8.227, 4.821, 4.615], [6.081, 5.705, 8.14], [1.094, 1.075, 4.887], [9.828, 4.81, 0.752], [4.63, 3.599, 1.452], [4.972, 7.904, 9.614], [10.507, 4.07, 8.586], [1.616, 0.117, 10.518], [6.164, 0.819, 5.618], [1.011, 6.343, 7.337]]}}, "run_times": ["melt and quench on the learned potential PET-MAD-S 1.6 (with VASP's single points, to correct its pressure), 6 runs (98 to 101 atoms): 2,714 to 7,546 s each on 4 vCPUs (AMD EPYC, Intel Xeon).", "r²SCAN+rVV10 relaxation in VASP, 6 runs (98 to 101 atoms): 190 to 338 s each on 16 vCPUs (AMD EPYC, Intel Xeon).", "r²SCAN response to a field in VASP, 4 runs (98 to 101 atoms): 876 to 1,297 s each on 16 vCPUs (AMD EPYC).", "r²SCAN+rVV10 force constants in VASP, 4 runs (98 to 101 atoms): 350 to 578 s each on 16 vCPUs (AMD EPYC, Intel Xeon).", "r²SCAN+rVV10 elastic constants in VASP, 5 runs (98 to 101 atoms): 525 to 817 s each on 16 vCPUs (AMD EPYC, Intel Xeon).", "HSE06 levels in VASP, 4 runs (98 to 101 atoms): 114 to 176 s each on 16 vCPUs (AMD EPYC).", "r²SCAN optical spectrum in VASP, 4 runs (98 to 101 atoms): 331 to 542 s each on 16 vCPUs (AMD EPYC, Intel Xeon).", "r²SCAN+rVV10 elastic constants in VASP, with no result: 901 s on 16 vCPUs (AMD EPYC)."]}